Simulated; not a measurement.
{"formula": "EuAl2AmO6", "space_group": "Imm2", "property": "magnetic ground state among collinear orders", "method": {"name": "r²SCAN", "program": "dft", "known_error": "On compounds of Ce, Yb and the actinides in our tests, it told rightly whether a magnet has a net moment or is an antiferromagnet in 29 of 41, and gave moments to 30 of 43 that have no magnetic order. Its competing phases and elements may have used any of our builds. Put on one zero, their energies agreed within 0.13 meV per atom in nine of ten, but about one magnetic run in fifty ended in another state."}, "notes": ["The moments are spins alone, and a site's is that within a sphere whose radius is about 0.4 of its atom's shortest bond.", "A label such as O3 counts that element's sites, in the structure's order.", "The values with spin–orbit coupling rest on a further run, with no atom moved and the spins started along c. All the others leave it out.", "The polarisation is averaged over about 0.1 eV.", "Nearly all the compounds of Am from which the hull is built are copies of like elements' compounds, so a missing competing phase is likelier than usual.", "r²SCAN can make the volume of a compound of divalent Eu 5% too small. It also binds trivalent Eu too weakly, by about 0.6 eV for each Eu atom beyond its usual error, in our test against measurement.", "A partly filled 5f shell has several states in r²SCAN, and a calculation can end in one that is up to 0.1 eV per atom above the lowest, with another gap and another ranking of the magnetic orders. In our tests against measurement, r²SCAN bound trivalent americium too weakly, by about 0.8 eV for each Am atom, and tetravalent by 0.4. So it can make americium divalent where it really isn't.", "The moments on americium are the spins alone, without the orbital moment. In trivalent americium, the usual kind, the orbital moment cancels the spin, so americium may really have no moment.", "r²SCAN can give a metal moments that are too large, or that the real one lacks, and can choose the wrong order."], "caution": "Some of these results are doubtful; see the notes after them.", "values": {"magnetic_order": "ferromagnetic", "kind_of_order_is_decided_in_this_method": false, "net_moment_μB_per_formula_unit": 12.0, "magnetisation_T": 1.34, "site_moments_μB": {"Eu": 6.16, "Am": 5.32, "O3": -0.05}, "spin_polarisation_at_fermi_level_percent": 100, "whole_band_gap_of_the_insulating_spin_eV": 4.11, "with_spin_orbit": {"sizes_of_spin_moments_μB": {"Eu": 6.15, "Am": 5.11}, "net_spin_moment_μB_per_formula_unit": 11.81}, "without_it_on_the_same_k_points": {"sizes_of_spin_moments_μB": {"Eu": 6.16, "Am": 5.32}, "net_spin_moment_μB_per_formula_unit": 12.0}, "list_of_orders": [{"order": "spins opposed in 3/5 of the Am–Am pairs at 5.28 Å, none at 5.32 Å and half of the Am–Eu pairs at 3.72 Å", "energy_meV_per_magnetic_atom": -7.5}, {"order": "spins opposed in 2/5 of the Am–Am pairs at 5.28 Å, all at 5.32 Å and 1/4 of the Am–Eu pairs at 3.72 Å", "energy_meV_per_magnetic_atom": -2.2}, {"order": "spins opposed in 2/5 of the Am–Am pairs at 5.28 Å, all at 5.32 Å and 3/4 of the Am–Eu pairs at 3.72 Å", "energy_meV_per_magnetic_atom": -0.6}, {"order": "parallel spins", "energy_meV_per_magnetic_atom": 0}, {"order": "Am opposed to Eu (spins opposed in none of the Am–Am pairs at 5.28 Å, none at 5.32 Å and all of the Am–Eu pairs at 3.72 Å)", "energy_meV_per_magnetic_atom": 7.1}]}, "structure": {"cell": {"a": 5.287, "b": 7.413, "c": 5.334}, "sites": [["Eu", "2a", 0, 0, 0], ["Al", "4d", 0, 0.2496, 0.4964], ["Am", "2b", 0, 0.5, 0.9902], ["O", "2a", 0, 0, 0.5572], ["O", "2b", 0, 0.5, 0.4317], ["O", "8e", 0.2482, 0.2836, 0.7485]], "relaxed_in": "r²SCAN", "starting_structure": "a guess, made by putting other elements into another crystal's structure, with its cell estimated from like compounds, by learned potentials and a fit to DFT's volumes"}, "ground_state": {"method": "r²SCAN", "program": "dft", "energy_above_hull_meV_per_atom": 8}, "notes_on_the_results": {"notes": ["By their coarse meshes of k-points, the list's energies can be several meV off.", "Its Eu has a moment of about 6 μB, which marks it as trivalent, or nearly so. The real trivalent ion has no moment in its ground state, since its orbital moment, which is left out here, cancels its spin. r²SCAN also puts its one empty majority-spin 4f level at or just above the Fermi level, which closes any real gap or makes it far too narrow.", "The magnetic order is undecided, since the states that were compared may fill their orbitals differently. The values are for the one that ends lowest. The pairs of Am spins that O bridges at over 140° are Am–O–Am at 5.28 Å (165 to 173°) and 5.33 Å (180°).", "This is the lowest state found from ten collinear starts. The list's distances and energies, per Eu or Am atom, are from rougher runs with fewer k-points, on the structure relaxed from parallel spins. With the two compared states relaxed and with the full k-points, the best other state lies 22 meV per Eu or Am atom higher. The list leaves out further states, from +14.0 up.", "The list has an opposed order 7.5 meV per Eu or Am atom below parallel spins, and no final run has, so they probably reached different fillings of the orbitals. So the order is in doubt, and the final runs' difference needn't be a coupling of the spins.", "It is a half-metal, with its gap in the minority spin. r²SCAN puts europium's filled 4f states too high, which often closes a gap, and then makes its magnetic order and spin polarisation unreliable. In that functional the crystal's electrons nearly fill whole bands, so the real one may well be a semiconductor. r²SCAN puts the filled 5f levels of americium too high and the empty ones too low, which can close a gap, and then makes its magnetic order and spin polarisation unreliable. Such salts are usually insulators, so the real crystal may well have a gap."]}}